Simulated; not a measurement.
{"formula": "HfCoP", "space_group": "Pnma", "property": "electric field gradients and quadrupole couplings", "method": {"name": "r²SCAN", "program": "dft", "known_error": "In our tests on 74 crystals, 83 quadrupole couplings of various elements lay typically 10% from the measured ones, and within 25% four times in five, though small ones can be far off."}, "notes": ["The gradients are for atoms at rest. Vzz is the tensor's principal value of largest size. A coupling is the size of eQVzz/h, for the isotope's tabulated quadrupole moment Q (Stone, IAEA, INDC(NDS)-0833, 2021).", "Spin–orbit coupling is left out, which can move the gradients at and beside Hf. In our tests it moved some heavy elements' by next to nothing, and Bi's in Bi₂Se₃ by over half."], "caution": "Some of these results are doubtful; see the notes after them.", "values": {"sites": {"Hf": {"Vzz_1e21_V_per_m2": -9.13, "asymmetry": 0.24, "isotope": "177Hf", "quadrupole_coupling_size_MHz": 744, "highest_NQR_line_MHz": 159}, "Co": {"Vzz_1e21_V_per_m2": 1.94, "asymmetry": 0.28, "Vzz_axis": "towards a neighbouring P", "isotope": "59Co", "quadrupole_coupling_size_MHz": 19.7, "highest_NQR_line_MHz": 4.19}, "P": {"Vzz_1e21_V_per_m2": 3.09, "asymmetry": 0.0}}}, "structure": {"cell": {"a": 6.241, "b": 3.652, "c": 7.049}, "sites": [["Hf", "4c", 0.0199, 0.25, 0.1832], ["Co", "4c", 0.1382, 0.25, 0.5619], ["P", "4c", 0.273, 0.25, 0.8855]], "relaxed_in": "r²SCAN", "starting_structure": "a calculated one from the Materials Project"}, "ground_state": {"method": "r²SCAN", "program": "dft", "energy_above_hull_meV_per_atom": 0, "magnetic_order": "none"}, "notes_on_the_results": {"notes": ["By Löwdin's projections, Co's d orbitals hold 8.03 electrons, and dxy + dx²−y² − (dxz + dyz)/2 − dz² is +0.04, with z along the axis of Vzz. These counts move charge from anions to cations, so they compare only between sites with like neighbours, and to about 0.03 electron. A positive imbalance makes Vzz more positive, but uneven p orbitals, which aren't counted, often outweigh it.", "At Hf and P, a coarser mesh of k-points may change the gradient by up to a quarter, or by 0.04 × 10²¹ V/m² where it is small."]}, "run_times": {"this_property": ["r²SCAN single point with electric field gradients (12 atoms, 1,200 k-points): 19 s on 16 vCPUs (AMD EPYC).", "r²SCAN single point with electric field gradients (12 atoms, 540 k-points): 29 s on 4 vCPUs (AMD EPYC).", "r²SCAN single point (12 atoms, 540 k-points): 54 s on 4 vCPUs (AMD EPYC).", "Together these used 11 vCPU-minutes."]}}